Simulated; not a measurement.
{"subject": "Segregation of Cl to the coincidence interface of Mo(110) with β-Si3N4(0001)", "series": ["Guests at the coincidence interface of Mo(110) with β-Si3N4(0001), in which the guest changes", "Cl at the interfaces of Mo (bcc), in which the other material or the faces that meet changes"], "method": "Plane-wave PAW r²SCAN in our DFT code, at a cutoff of 510 eV, with no spin–orbit coupling, zero-point energy or entropy. The periodic cell has 202 sites and one guest for every 1.05 nm² of the interface, 7.7 Å from its images. Its size is fixed, and its second interface, whose atoms are held, is 13.0 Å away across the Mo. The learned potential PET-MAD proposed forms at the interface from 264 starts. r²SCAN relaxed 18 of those forms, mostly the likeliest to be lowest. The perfect crystal, in a cell of 128 sites, was searched likewise. The starts had the guest both on sites and in holes, and an atom that it replaces goes to the perfect crystal. One of the forms at the interface came instead from our search for this guest's hops. A guest beside a vacancy wasn't tried, and a large one may lie lower there. Nor was it tried on the sites of the Si3N4 or inside that, where it may lie lower. Relaxations ran to 0.015 eV/Å, looser than the program's default, on 3 k-points with a Gaussian smearing of 0.25 eV. Each energy is a single point on 24 k-points, at a smearing of 0.15 eV, with a search for lower electronic states, extrapolated to no smearing. In those the program solves a few k-points and interpolates to the rest, which isn't its default, and the search's trials take a coarser mesh. The other cells' meshes are about as dense. The other methods are such single points on r²SCAN's lowest structures, scaled to their own volume of Mo: PBEsol (480 eV, lengths × 0.9932) and RPBE (480 eV, lengths × 1.008). Neighbours are an element's atoms up to 1.25 times as far as its nearest. A segregation energy is a form's energy less that of the guest's lowest form in the perfect crystal, so a negative one means that the interface binds it. Whether the guest would dissolve or precipitate isn't tested.", "known_errors": "In our tests on 6 cases at interfaces, twice the area moved the lowest segregation energy by 0.04 eV on average (8% of the mean size, and at most 0.11 eV), and the change in the work of separation by 0.07 eV on average (8% of the mean size, and at most 0.18 eV). Harder searches on other potentials found a form over 0.05 eV lower, in the bulk or at the interface, in none of 20 random cases, and on the faces in 4 of 20. None of those tests had a compound wire or SiO2. ", "lab_check": "Too few measurements could be compared to pass or fail our segregation energies at interfaces. Against the only one, a loosely measured enthalpy at Al's interface with Al₂O₃, r²SCAN bound the guest too weakly, by 57% of the measured size.", "clean_interface": {"method": "r²SCAN", "surface_cells_of_wire_and_partner": [15, 2], "angle_between_their_shortest_lattice_vectors_deg": 19.5, "wire_strain_percent": 0, "partner_principal_strains_percent": [3.6, 1.5], "wire_thickness_A": 13.0, "partner_thickness_A": 12.1, "wire_atoms_in_a_full_layer": 15, "wire_atoms_added_at_the_interface": 0, "wires_outer_layers": [{"atoms": 15, "spacing_from_the_partners_first_layer_A": 1.93}], "pairs_across_the_interface": {"Mo-N": {"shortest_A": 2.11, "within_2.7_A": {"pairs_per_nm2": 15.2, "mean_A": 2.3}}, "Mo-Si": {"shortest_A": 2.39, "within_3.18_A": {"pairs_per_nm2": 18.0, "mean_A": 2.68}}}, "work_of_separation_J_m2": 3.3, "parted_face": "The faces keep the interface's own arrangement or number of atoms, so they aren't both perfect.", "work_of_adhesion_against_a_perfect_face_J_m2": 3.16, "work_of_parting_one_layer_within_the_wire_J_m2": 5.85, "found_by": "learned potentials' searches over translations and the number of the wire's atoms, with the lowest forms relaxed in r²SCAN. The orientation and termination were chosen, and the interface was kept sharp."}, "doubts": ["Some of these results are doubtful; see the notes after them."], "in_the_perfect_crystal": [{"form": "in place of Mo", "r²SCAN": {"site_without_the_guest": {"neighbours": "14 Mo at a mean 2.91 Å", "Voronoi_volume_A3": 15.6}, "guest_off_that_site_A": 0.47, "guest_to_neighbours_A": {"Mo": [2.49, 2.49, 2.49, 2.49, 2.77, 3.04, 3.05, 3.05, 3.05]}, "guest_Voronoi_volume_A3": 15.7, "largest_move_of_the_host_A": 0.09, "guest_Bader_charge_e": -0.8}}], "at_the_interface": [{"form": "in place of Mo, 0.7 Å from the plane (the roomiest site)", "such_places_per_nm2": 0.95, "r²SCAN": {"site_without_the_guest": {"neighbours": "9 Mo at a mean 2.86 Å, 1 N at a mean 2.64 Å and 4 Si at a mean 3.57 Å", "Voronoi_volume_A3": 16.9}, "guest_off_that_site_A": 0.89, "guest_to_neighbours_A": {"Mo": [2.44, 2.46, 2.56, 2.58], "N": [3.02, 3.05, 3.1, 3.25]}, "guest_Voronoi_volume_A3": 17.9, "largest_move_of_the_host_A": 0.23, "guest_Bader_charge_e": -0.68, "segregation_energy_eV": -3.52}}, {"form": "interstitial, 0.8 Å from the plane, towards the Si3N4", "such_places_per_nm2": 0.95, "r²SCAN": {"nearest_site_of_the_clean_cell_A": 2.19, "guest_to_neighbours_A": {"Mo": [2.3, 2.45, 2.6], "Si": [2.62, 2.91, 3.12, 3.23, 3.24], "N": [2.63, 2.75, 2.89, 2.94, 2.94, 3.26]}, "guest_Voronoi_volume_A3": 16.1, "largest_move_of_the_host_A": 0.51, "guest_Bader_charge_e": -0.6, "segregation_energy_eV": -3.41}}, {"form": "interstitial, 0.7 Å from the plane, towards the Si3N4", "such_places_per_nm2": 0.95, "r²SCAN": {"nearest_site_of_the_clean_cell_A": 2.32, "guest_to_neighbours_A": {"Mo": [2.4, 2.44, 2.44], "Si": [2.74, 2.9, 2.95, 3.17, 3.21, 3.26], "N": [2.74, 2.77, 2.78, 2.88, 3.02, 3.12]}, "guest_Voronoi_volume_A3": 15.9, "largest_move_of_the_host_A": 0.27, "guest_Bader_charge_e": -0.63, "segregation_energy_eV": -3.03}}, {"form": "in place of Mo, on the plane", "such_places_per_nm2": 0.95, "r²SCAN": {"site_without_the_guest": {"neighbours": "1 N at a mean 2.23 Å, 1 Si at a mean 2.42 Å and 10 Mo at a mean 2.88 Å", "Voronoi_volume_A3": 15.1}, "guest_off_that_site_A": 1.38, "guest_to_neighbours_A": {"Mo": [2.47, 2.56, 2.57], "Si": [2.84, 3.06, 3.34], "N": [2.9, 2.93, 3.05, 3.32, 3.37, 3.52]}, "guest_Voronoi_volume_A3": 19.5, "largest_move_of_the_host_A": 0.76, "guest_Bader_charge_e": -0.65, "segregation_energy_eV": -2.93}}, {"form": "off its site, on the plane, with one Mo site left empty 1.6 Å away", "such_places_per_nm2": 0.95, "r²SCAN": {"site_without_the_guest": {"neighbours": "1 N at a mean 2.32 Å, 1 Si at a mean 2.51 Å and 10 Mo at a mean 2.86 Å", "Voronoi_volume_A3": 15.3}, "guest_off_that_site_A": 1.64, "guest_to_neighbours_A": {"Mo": [2.4, 2.44, 2.48], "N": [2.64, 2.92, 2.99], "Si": [2.75, 2.89, 3.25, 3.33]}, "guest_Voronoi_volume_A3": 18.0, "largest_move_of_the_host_A": 0.33, "guest_Bader_charge_e": -0.66, "segregation_energy_eV": -2.65}}, {"form": "in place of Mo, 0.8 Å from the plane", "such_places_per_nm2": 0.95, "r²SCAN": {"site_without_the_guest": {"neighbours": "1 N at a mean 2.12 Å and 10 Mo at a mean 2.93 Å", "Voronoi_volume_A3": 15.9}, "guest_off_that_site_A": 0.74, "guest_to_neighbours_A": {"Mo": [2.45, 2.48, 2.57, 2.62], "N": [2.87, 2.96, 3.08]}, "guest_Voronoi_volume_A3": 17.2, "largest_move_of_the_host_A": 0.43, "guest_Bader_charge_e": -0.69, "segregation_energy_eV": -2.42}}, {"form": "in place of Mo, 0.6 Å from the plane", "such_places_per_nm2": 0.95, "r²SCAN": {"site_without_the_guest": {"neighbours": "1 N at a mean 2.40 Å, 1 Si at a mean 2.65 Å and 10 Mo at a mean 2.90 Å", "Voronoi_volume_A3": 15.8}, "guest_off_that_site_A": 1.42, "guest_to_neighbours_A": {"Mo": [2.37, 2.39, 2.42, 2.52], "N": [2.85, 2.95, 3.0, 3.55], "Si": [2.98, 3.22, 3.57]}, "guest_Voronoi_volume_A3": 16.7, "largest_move_of_the_host_A": 0.54, "guest_Bader_charge_e": -0.73, "segregation_energy_eV": -2.39}}, {"form": "in place of Mo, 0.5 Å from the plane", "such_places_per_nm2": 0.95, "r²SCAN": {"site_without_the_guest": {"neighbours": "1 Si at a mean 2.48 Å, 9 Mo at a mean 2.79 Å and 5 N at a mean 3.40 Å", "Voronoi_volume_A3": 15.3}, "guest_off_that_site_A": 0.72, "guest_to_neighbours_A": {"Si": [2.13], "Mo": [2.68, 2.72, 2.79, 2.92, 3.14, 3.18, 3.2, 3.33], "N": [2.76, 2.9, 2.96, 3.02, 3.05]}, "guest_Voronoi_volume_A3": 16.7, "largest_move_of_the_host_A": 0.26, "guest_Bader_charge_e": -0.89, "segregation_energy_eV": -2.3}}, {"form": "in place of Mo, 1.1 Å from the plane", "such_places_per_nm2": 0.95, "r²SCAN": {"site_without_the_guest": {"neighbours": "1 N at a mean 2.41 Å, 10 Mo at a mean 2.90 Å and 1 Si at a mean 2.70 Å", "Voronoi_volume_A3": 15.9}, "guest_off_that_site_A": 0.85, "guest_to_neighbours_A": {"Mo": [2.42, 2.44, 2.55, 2.65, 2.88], "N": [2.96, 3.18, 3.48]}, "guest_Voronoi_volume_A3": 17.7, "largest_move_of_the_host_A": 0.45, "guest_Bader_charge_e": -0.71, "segregation_energy_eV": -2.22}}, {"form": "in place of Mo, 1.3 Å from the plane", "such_places_per_nm2": 0.95, "r²SCAN": {"site_without_the_guest": {"neighbours": "1 N at a mean 2.29 Å, 9 Mo at a mean 2.85 Å and 2 Si at a mean 2.71 Å", "Voronoi_volume_A3": 15.0}, "guest_off_that_site_A": 0.78, "guest_to_neighbours_A": {"Mo": [2.37, 2.41, 2.46, 2.67, 2.78], "N": [2.71], "Si": [3.09, 3.18, 3.81]}, "guest_Voronoi_volume_A3": 16.2, "largest_move_of_the_host_A": 0.77, "guest_Bader_charge_e": -0.75, "segregation_energy_eV": -2.13}}, {"form": "in place of Mo, 1.1 Å from the plane", "such_places_per_nm2": 0.95, "r²SCAN": {"site_without_the_guest": {"neighbours": "1 N at a mean 2.32 Å, 9 Mo at a mean 2.86 Å and 2 Si at a mean 3.04 Å", "Voronoi_volume_A3": 15.6}, "guest_off_that_site_A": 0.7, "guest_to_neighbours_A": {"Mo": [2.36, 2.56, 2.59, 2.6, 2.9], "N": [2.99, 3.2, 3.53]}, "guest_Voronoi_volume_A3": 17.2, "largest_move_of_the_host_A": 0.32, "guest_Bader_charge_e": -0.73, "segregation_energy_eV": -2.1}}, {"form": "in place of Mo, 0.7 Å from the plane", "such_places_per_nm2": 0.95, "r²SCAN": {"site_without_the_guest": {"neighbours": "1 Si at a mean 2.39 Å, 1 N at a mean 2.48 Å and 10 Mo at a mean 2.86 Å", "Voronoi_volume_A3": 15.3}, "guest_off_that_site_A": 0.94, "guest_to_neighbours_A": {"Mo": [2.33, 2.43, 2.52, 2.65], "Si": [2.49], "N": [2.94, 2.98, 3.25]}, "guest_Voronoi_volume_A3": 16.7, "largest_move_of_the_host_A": 0.26, "guest_Bader_charge_e": -0.77, "segregation_energy_eV": -2.06}}, {"form": "interstitial, on the plane", "such_places_per_nm2": 0.95, "r²SCAN": {"nearest_site_of_the_clean_cell_A": 1.83, "guest_to_neighbours_A": {"Mo": [2.27, 2.29, 2.3], "N": [2.51, 2.71, 2.84, 2.86], "Si": [2.87, 3.02, 3.09, 3.12]}, "guest_Voronoi_volume_A3": 13.8, "largest_move_of_the_host_A": 0.51, "guest_Bader_charge_e": -0.7, "segregation_energy_eV": -1.95}}, {"form": "off its site, on the plane, with one Mo site left empty 1.6 Å away", "such_places_per_nm2": 0.95, "r²SCAN": {"site_without_the_guest": {"neighbours": "1 N at a mean 2.11 Å, 10 Mo at a mean 2.92 Å and 3 Si at a mean 3.18 Å", "Voronoi_volume_A3": 16.0}, "guest_off_that_site_A": 1.62, "guest_to_neighbours_A": {"Mo": [2.36, 2.45, 2.53], "Si": [2.65, 3.0], "N": [2.68, 2.93, 3.06, 3.18, 3.26]}, "guest_Voronoi_volume_A3": 18.5, "largest_move_of_the_host_A": 0.37, "guest_Bader_charge_e": -0.63, "segregation_energy_eV": -1.88}}, {"form": "in place of Mo, 0.8 Å from the plane (the tightest site)", "such_places_per_nm2": 0.95, "r²SCAN": {"site_without_the_guest": {"neighbours": "2 N at a mean 2.15 Å, 2 Si at a mean 2.77 Å and 9 Mo at a mean 2.90 Å", "Voronoi_volume_A3": 13.9}, "guest_off_that_site_A": 0.52, "guest_to_neighbours_A": {"Mo": [2.4, 2.49, 2.5, 2.51], "N": [2.7, 2.84], "Si": [2.9, 3.08]}, "guest_Voronoi_volume_A3": 16.9, "largest_move_of_the_host_A": 1.03, "guest_Bader_charge_e": -0.7, "segregation_energy_eV": -1.62}}, {"form": "in place of Mo, 1.1 Å from the plane", "such_places_per_nm2": 0.95, "r²SCAN": {"site_without_the_guest": {"neighbours": "1 N at a mean 2.26 Å, 10 Mo at a mean 2.86 Å and 3 Si at a mean 2.80 Å", "Voronoi_volume_A3": 14.6}, "guest_off_that_site_A": 0.59, "guest_to_neighbours_A": {"Mo": [2.39, 2.39, 2.46, 2.67, 2.68], "N": [2.76, 3.38], "Si": [2.91, 3.2, 3.3]}, "guest_Voronoi_volume_A3": 15.4, "largest_move_of_the_host_A": 0.18, "guest_Bader_charge_e": -0.77, "segregation_energy_eV": -1.55}}], "lowest_form": {"segregation_energy_eV": {"r²SCAN": -3.52, "PBEsol": -2.95, "RPBE": -3.19}, "agreement": "The methods agree on the sign. In r²SCAN, PBEsol and RPBE the interface binds the guest. They span 0.57 eV, or 16% of the largest.", "second_code": "On the same structures and the relaxations' k-points, VASP's r²SCAN differs from our DFT code's by -0.007 eV, or 0.2% of the value."}, "cohesion": {"method": "The cell is parted between its two materials by 13 Å of vacuum, with a dipole correction, and relaxed. The change in the work of separation is the guest's energy on the faces less that in its lowest form at the interface (Rice and Wang's measure), so a positive one strengthens it and a negative one embrittles it. This is ideal brittle parting, with no plasticity, and it matters only as far as the guest gathers there. r²SCAN relaxed 5 of the potential's forms on the faces. The two materials stay joined at the cell's second interface.", "lab_check": "This sort missed its lab check, of the sign of a guest's effect on adhesion. With the guest in the lowest form that counted on either face, r²SCAN (in some cases r²SCAN+rVV10) had the right sign in 12 of 13 cases where it lowers a measured adhesion, and in 6 of 11 where it raises one (3 of 11 before we found values on oxides' faces unsound, and stopped counting them). With the guest kept on the wire's face those were 9 of 13 and 9 of 11. Most of the measurements are loose, and a bare face can be far more reactive than a real one.", "doubts": ["Some of these results are doubtful; see the notes after them."], "with_the_guest_on_the_face_of_the_wire": {"form": "added, 1.9 Å beyond the outermost plane of the face of Mo", "r²SCAN": {"guest_to_neighbours_A": {"Mo": [2.51, 2.57, 2.57]}, "largest_move_of_the_host_A": 0.45, "guest_Bader_charge_e": -0.65, "change_in_work_function_eV": -0.04, "segregation_energy_eV": -6.4}, "change_in_work_of_separation_eV_per_guest": {"r²SCAN": -2.87, "PBEsol": -2.95, "RPBE": -2.84}}, "with_the_guest_on_the_face_of_the_other_material": {"form": "added, 1.4 Å beyond the outermost plane of the face of Si3N4", "r²SCAN": {"guest_to_neighbours_A": {"Si": [2.02]}, "largest_move_of_the_host_A": 0.61, "guest_Bader_charge_e": -0.77, "change_in_work_function_eV": 0.39}}, "notes_on_the_results": {"doubts": ["So its faces are metastable, and the value of a guest that disturbs them is unsure by up to about 0.9 eV.", "The bare Si3N4 is rough and soft. "]}}, "structure": {"about": "The lowest form at the interface, relaxed in r²SCAN, in Å, from the guest outwards. The interface is normal to z.", "cell": [[0.0, 7.718, 0.0], [-13.643, 0.0, 0.0], [-1.589, -1.195, 25.086]], "atoms": "Cl 0.00 0.00 0.00; Mo -2.29 0.71 -0.44; Mo 1.28 -2.09 -0.28; Mo -0.53 -0.63 -2.42; Mo -1.53 -2.06 -0.26; N -2.23 0.69 1.91; N 0.10 -0.43 3.02; N 2.50 0.61 1.72; Mo 3.06 0.49 -0.26; N -0.09 -2.85 1.55; Mo -0.59 3.25 -0.48; Si -1.00 0.92 3.14; Mo 2.20 -0.64 -2.55; Mo 1.27 1.92 -2.57; Si -2.88 -0.96 1.75; Mo -1.48 1.98 -2.56; Si 1.86 -0.22 3.06; Si 0.51 3.18 1.70; Si -0.58 -2.05 3.03; Mo 2.19 3.20 -0.42; N -0.02 2.37 3.14; Mo 0.34 -3.19 -2.55; Mo -3.31 -0.60 -2.47; Si -3.56 1.79 1.61; N -2.33 -1.82 3.14; Si 2.90 -2.73 1.74; Si 3.47 2.03 1.75; N 2.27 3.35 1.82; N 2.51 -1.84 3.17; Mo 4.00 -1.91 -0.37; Mo -3.27 3.23 -0.31; Mo -2.43 -3.13 -2.51; Mo -4.30 -2.04 -0.12; Mo 0.34 0.65 -4.73; N -4.58 -0.66 1.51; Mo 3.98 1.91 -2.51; N -1.99 1.00 4.58; Mo 3.09 -3.22 -2.52; Mo -5.08 0.70 -0.18; N 2.34 0.60 4.54; Mo 1.25 -1.92 -4.74; Mo -4.25 1.98 -2.45; Mo -1.48 -1.90 -4.73; Mo -2.39 0.66 -4.72; N -0.15 -2.90 4.50; Mo 4.88 -0.62 -2.56; Si 0.58 3.21 4.56; N -4.24 2.13 3.15; Mo 3.08 0.65 -4.76; N 4.64 -2.97 1.60; Mo 5.69 0.73 -0.21; Mo -0.58 3.24 -4.76; N 4.47 2.01 3.17; Si -3.42 -1.84 4.48; Mo 4.92 3.31 -0.22; N 0.05 -0.42 5.95; N -4.57 -3.63 1.28; Si -3.75 1.19 4.53; Si 3.41 2.00 4.57; Mo 2.16 3.22 -4.73; Si 3.05 -2.70 4.57; N 2.34 3.40 4.55; Si -1.00 0.99 6.00; Si 1.82 -0.24 5.97; Si -0.67 -2.04 5.92; N -4.48 -0.42 4.43; N 0.07 2.40 6.01; Mo 3.99 -1.92 -4.74; Mo -6.02 -0.61 -2.46; Mo -5.13 -3.22 -2.48; Si -6.33 -0.79 1.64; Mo -4.21 -1.90 -4.72; Mo -3.30 3.24 -4.73; N -2.44 -1.89 5.93; N 2.57 -1.83 6.00; Mo -6.03 3.34 -0.07; Si -5.04 3.67 2.95; Mo 6.65 -1.89 -0.48; Mo -5.11 0.68 -4.70; Mo -0.57 -0.64 -6.96; Si 5.73 -2.90 2.98; N -4.52 -3.21 4.43; Mo 5.79 -3.26 -2.54; Si 6.21 1.80 3.01; N -6.89 0.88 1.63; N 4.81 -2.87 4.50; Mo 2.17 -0.65 -6.96; Mo 1.25 1.94 -6.96; Mo 6.67 1.93 -2.41; Mo -1.47 1.94 -6.97; Mo 5.82 0.66 -4.71; Mo 4.90 3.23 -4.71; N -4.25 2.03 5.97; N -6.83 -1.53 3.12; Mo 0.35 -3.21 -6.95; N 4.40 1.98 6.00; Mo -3.29 -0.61 -6.95; Si -6.24 -0.63 4.50; N -2.00 1.04 7.43; N 2.34 0.61 7.41; N -0.17 -2.87 7.37; Mo -2.39 -3.19 -6.97; N -6.79 3.44 2.85; Si 0.60 3.26 7.44; Mo 3.99 1.95 -6.93; Mo 3.07 -3.20 -6.97; Mo -6.01 3.24 -4.72; Si -3.44 -1.86 7.37; N -6.96 0.98 4.49; Mo -4.20 1.96 -6.95; Si -3.77 1.18 7.42; Si 3.40 2.01 7.45; Mo 6.72 -1.91 -4.73; Si 3.07 -2.67 7.44; Mo 4.91 -0.64 -6.95; N 2.35 3.44 7.47; N -4.48 -0.44 7.39; Si 6.16 1.82 5.93; Si -5.01 -4.09 5.89; Si 5.82 -2.87 5.92; N 0.05 -0.37 8.87; Si -1.00 1.05 8.86; Si -0.67 -1.98 8.77; Si 1.83 -0.22 8.85; N -6.75 -1.46 5.95; Mo -5.10 -3.19 -6.95; Mo 0.34 0.60 -9.17; Mo -6.00 -0.61 -6.94; N -4.49 -3.27 7.35; N 0.07 2.45 8.89; N 4.84 -2.84 7.38; N -2.43 -1.85 8.79; N 2.57 -1.82 8.88; Mo -1.48 -1.91 -9.15; Mo 1.27 -1.95 -9.28; Mo -2.39 0.67 -9.25; N -6.77 3.43 5.88; Mo 5.82 -3.19 -6.97; Mo 3.11 0.62 -9.11; Si -6.24 -0.63 7.40; Mo -0.56 3.21 -9.21; Mo 6.71 1.95 -6.94; Mo 2.18 3.24 -9.17; N -4.28 2.00 8.88; N 4.40 2.01 8.88; N -7.00 0.96 7.38; Mo 4.01 -1.91 -9.25; Mo -3.29 3.23 -9.18; Mo -4.19 -1.86 -9.20; Mo -5.10 0.70 -9.18; N -2.03 1.10 10.27; N 2.37 0.66 10.25; N -0.10 -2.80 10.18; Mo 5.83 0.66 -9.13; Si 0.58 3.32 10.34; Mo 4.93 3.30 -9.14; Si 6.16 1.80 8.82; Si -5.01 -4.11 8.80; Si 5.83 -2.88 8.81; Si -3.40 -1.85 10.26; Si -3.80 1.16 10.37; Si 3.03 -2.66 10.36; Si 3.44 2.03 10.38; N -6.73 -1.49 8.84; N -4.47 -0.46 10.36; Mo 1.20 1.74 -11.18; Mo -6.03 3.25 -9.17; Mo -0.70 -0.73 -11.45; Mo 6.72 -1.87 -9.18; N 2.35 -4.28 10.48; N -4.43 -3.28 10.21; N -6.77 3.42 8.82; N 4.79 -2.85 10.24; Mo 2.29 -0.61 -11.45; Mo -1.46 2.02 -11.43; N 0.10 -0.28 11.74; Si -0.62 -1.93 11.57; Si -1.06 1.19 11.69; Mo 0.39 -3.18 -11.43; Si 1.89 -0.09 11.74; N -2.32 -1.78 11.58; Mo -3.36 -0.66 -11.46; Mo 4.00 1.96 -11.12; Mo -2.31 -3.24 -11.31; N -0.06 2.62 11.78; Si -6.23 -0.69 10.33; N 2.43 -1.77 11.73; Mo -4.18 2.06 -11.45; N -6.97 0.89 10.21; Mo 5.00 -0.66 -11.49; Mo 3.01 4.29 -11.55; N 4.52 2.04 11.77; Mo -5.17 -3.13 -11.25; N -4.32 1.94 11.89; Mo -6.02 -0.40 -11.38; Mo 5.75 -3.22 -11.47; Si -5.00 -4.06 11.66; Mo 6.68 2.02 -11.36; Si 5.81 -2.96 11.64; N -6.66 -1.64 11.72; Si -7.39 1.75 11.66; N -6.73 -4.34 11.58"}, "notes_on_the_results": {"doubts": ["Some forms at the interface were set aside, since their host stayed below the clean cell's energy without the guest. So that cell isn't its own lowest form.", "A form at the interface that relaxed about 0.4 eV lower isn't counted, since in it the host took a lower form of its own, whose gain isn't in that figure."]}, "run_times": ["relaxations with the learned potential PET-MAD, which propose the guest's sites, 3 runs (128 to 202 atoms): 193 to 1,820 s each on 16 vCPUs (AMD EPYC).", "r²SCAN relaxation in our DFT code, 32 runs (128 to 203 atoms): 151 to 1,205 s each on 8 vCPUs (AMD EPYC, Intel Xeon).", "r²SCAN single point, with a search for lower electronic states, in our DFT code, 3 runs (128 to 202 atoms): 35 to 65 s each on one H200.", "PBEsol stresses of the perfect crystal, for its lattice, in our DFT code (1 atoms): 5 s on 16 vCPUs (AMD EPYC).", "PBEsol single point, with a search for lower electronic states, in our DFT code, 7 runs (128 to 203 atoms): 24 to 41 s each on one H100.", "PBEsol single point, with a search for lower electronic states, in our DFT code (128 atoms): 269 s on 16 vCPUs (AMD EPYC).", "RPBE stresses of the perfect crystal, for its lattice, in our DFT code (1 atoms): 4 s on 16 vCPUs (AMD EPYC).", "RPBE single point, with a search for lower electronic states, in our DFT code, 5 runs (128 to 203 atoms): 21 to 47 s each on one H100.", "RPBE single point, with a search for lower electronic states, in our DFT code (128 atoms): 164 s on 16 vCPUs (AMD EPYC).", "r²SCAN single point, with a search for lower electronic states, in our DFT code, 21 runs (202 to 203 atoms): 48 to 113 s each on one H100.", "RPBE single point, with a search for lower electronic states, in our DFT code, 2 runs (202 atoms): 27 to 33 s each on one H200.", "r²SCAN relaxation in our DFT code (202 atoms): 18 s on one H200.", "r²SCAN relaxation in our DFT code, 8 runs (202 to 203 atoms): 18 to 59 s each on one H100."]}